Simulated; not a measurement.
{"formula": "C6H2O2Br4", "space_group": "P2_1/c", "property": "spin–orbit splittings at the band edges", "method": {"name": "r²SCAN with spin–orbit coupling", "program": "dft", "known_error": "In our tests on 11 semiconductors with no atom heavier than tellurium, r²SCAN's split-off energies were typically 5% under the measured ones (in Carrier and Wei, arXiv:cond-mat/0403409), while its gaps are usually too narrow, and its spin splittings have had only one test against measurement (Sakano et al., arXiv:1205.3005)."}, "notes": ["The bands, and so the gap, were made self-consistent with spin–orbit coupling, with no atom moved.", "The crystal has an inversion, which with time reversal keeps every level twofold, so no band's spins are split.", "Coordinates of k are in the reciprocal axes of the conventional cell.", "The remaining notes are on the crystal's structure and ground state.", "In a crystal of molecules, the gap in r²SCAN+rVV10 was typically 35 to 45% narrower than by G₀W₀ in our tests."], "structure": {"cell": {"a": 8.774, "b": 4.702, "c": 13.445, "beta": 126.94}, "sites": [["C", "4e", 0.067, 0.1877, 0.0978], ["C", "4e", 0.1281, 0.6511, 0.4926], ["C", "4e", 0.1984, 0.0364, 0.0918], ["H", "4e", 0.4231, 0.2224, 0.2318], ["O", "4e", 0.3887, 0.0572, 0.1781], ["Br", "4e", 0.1636, 0.0644, 0.7334], ["Br", "4e", 0.3062, 0.6423, 0.9863]], "relaxed_in": "r²SCAN+rVV10", "starting_structure": "a measured one from the Crystallography Open Database"}, "values": {"r²SCAN_gap_without_the_coupling_eV": 2.82, "r²SCAN_gap_with_the_coupling_eV": 2.82, "valence_top_at": "zone-boundary point k = (0.5, 0.5, 0)", "conduction_bottom_at": "Γ", "valence_spin_splitting_meV": 0, "valence_spin_splitting_coefficient_α_eV_Å": 0, "conduction_spin_splitting_meV": 0, "conduction_spin_splitting_coefficient_α_eV_Å": 0}, "ground_state": {"method": "r²SCAN+rVV10", "program": "dft", "energy_above_hull_meV_per_atom": 221, "magnetic_order": "none"}, "notes_on_the_results": {"notes": ["Without the coupling, the conduction edge at Γ has three levels within 287 meV. With it, the second pair of levels there lies 133 meV higher than the first, and the third 286 meV higher. The closest fit to one threefold level has a split-off energy of under 1 meV. That doesn't count as a value, since unrelated levels can fit so small an energy by chance.", "Without the coupling, the valence edge isn't a threefold level that lies clear of the other bands, so it gets no split-off energy."]}, "run_times": {"this_property": ["r²SCAN single point (28 atoms, 24 k-points): 9 s on 4 vCPUs (AMD EPYC).", "r²SCAN single point (28 atoms, 96 k-points): 10 s on 16 vCPUs (AMD EPYC).", "r²SCAN single point with band energies, 2 runs (28 atoms, 24 k-points): 9 s (bands at 58 k-points) and 9 s (bands at 41 k-points) on 16 vCPUs (AMD EPYC).", "r²SCAN+SOC single point with band energies (28 atoms, 24 k-points, with a search for the band edges over many further k-points): 10 s on 16 vCPUs (AMD EPYC).", "Together these used 11 vCPU-minutes."]}}